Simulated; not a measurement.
{"formula": "LiZnPO4·H2O", "space_group": "Pna2_1", "property": "lattice thermal conductivity", "of": {"temperature_K": 600}, "method": {"name": "the phonons' Boltzmann equation with three-phonon, four-phonon and isotope scattering, and wave-like tunnelling between branches, on forces from r²SCAN", "program": "The DFT code, phono3py 4.13 and FourPhonon 1.3, with our own scripts for the force constants", "known_error": "In our tests near 300 K, some in PBEsol, crystals that were too anharmonic for this method or had imaginary modes came out at 0.3 to 4 times the measured value."}, "notes": ["The crystal is taken as perfectly ordered, and any mixing of its elements on one kind of site, as in a solid solution, would usually lower the conductivity, and greatly if their masses differ widely.", "An element's sites are numbered in the order in which the structure lists them.", "Wavevectors q are in the reciprocal axes of the conventional cell.", "The remaining notes are on the crystal's structure and ground state.", "The gap in r²SCAN is typically 20 to 30% too narrow, by our tests."], "caution": "Some of these results are doubtful; see the notes after them.", "values": {"conductivity_W_per_m_K": null}, "structure": {"cell": {"a": 10.789, "b": 7.946, "c": 4.978}, "sites": [["Li", "4a", 0.1906, 0.1881, 0], ["Zn", "4a", 0.1237, 0.3786, 0.4998], ["H", "4a", -0.0168, 1.0039, 0.6118], ["H", "4a", 0.025, 0.8228, 0.5804], ["P", "4a", 0.1636, 0.5942, 0.9964], ["O", "4a", 0.0221, 0.0904, 0.9874], ["O", "4a", 0.0436, 0.6866, 0.9199], ["O", "4a", 0.1613, 0.4142, 0.8773], ["O", "4a", 0.1788, 0.5794, 0.3039], ["O", "4a", 0.2263, 0.1917, 0.3777]], "relaxed_in": "r²SCAN", "starting_structure": "a calculated one from the Materials Project"}, "ground_state": {"method": "r²SCAN", "program": "dft", "energy_above_hull_meV_per_atom": 11, "magnetic_order": "none"}, "notes_on_the_results": {"notes": ["The conductivity isn't settled, since at 600 K the calculated widths of its phonons are on average 87.3% of their frequencies, counting none as over 100%, and we trust this perturbation theory only up to 8%. Without four-phonon scattering, whose calculated rates are unsure once they are so high, the mean width would be 14.4%. The fitted force constants give no imaginary phonon.", "The solution itself came to 1.77 W/(m K), as a mean over directions. That and the figures below may be far off, and count as no values. In our tests, crystals that were too anharmonic mostly came out at 0.4 to 0.9 times their measured conductivities, but CuI at 4 times. The force constants were fitted to the forces in 70 randomly displaced supercells, with Born charges found by perturbation theory with r²SCAN.", "By direction, the solution came to 1.09 W/(m K) along a, 2.71 along b and 1.52 along c.", "The heat capacity is 3.12 MJ/(m³ K). In displacements as large as classical thermal motion's, the cubic forces are 23% of the harmonic ones. The strongest bonds set that figure, which says little of a loosely held atom. Over all the modes, most of which carry little heat, the phonons' widths are on average 87.3% of their frequencies, and would be 14.4% without four-phonon scattering. Four-phonon collisions make 84% of the scattering of those that carry the heat.", "Half of the heat is carried by phonons below 666 cm⁻¹, and nine tenths below 1119, in a spectrum that reaches 3658 and whose widest gap runs from 1659 to 3581. Half is carried by free paths of over 0.07 nm, in modes that hold 1.7% of the heat capacity. Half is carried by phonons that are faster than 1.3 km/s, and half by those that live longer than 0.06 ps. These medians follow whichever modes still carry the heat, so more scattering can raise them. Those figures are of the mean over directions. In the worst one, half of the heat is carried by modes that hold 0.43% of the heat capacity, and the carriers' velocities have a median component that way of 0.99 km/s, and their lifetimes a median of 0.05 ps. In the best, those are 0.12%, 1.8 km/s and 0.09 ps.", "By frequency, in steps of 200 cm⁻¹ from zero, the shares of the heat are 41, 3, 4, 2, 1 and 48%. By branch, counted from the lowest at each wavevector, the first 6 carry 7, 5, 10, 4, 6 and 0%, and the other 114 together 68%.", "These are the 8 modes with the largest shares of the heat on this mesh of 105 wavevectors, each with its number of equivalent wavevectors, its frequency, speed and lifetime, and their joint share: branch 3 at q = (0, 1/5, 0), ×2, 36 cm⁻¹, 3.6 km/s, 0.15 ps, 8.8%; branch 1 at q = (1/3, 0, 0), ×2, 26 cm⁻¹, 2.3 km/s, 0.11 ps, 3.8%; branch 5 at q = (1/3, 0, 0), ×2, 56 cm⁻¹, 3.5 km/s, 0.02 ps, 1.9%; branch 4 at q = (0, 0, 1/7), ×2, 58 cm⁻¹, 3.3 km/s, 0.03 ps, 1.8%; branch 5 at q = (0, 1/5, 0), ×2, 62 cm⁻¹, 1.8 km/s, 0.15 ps, 1.6%; branch 97 at q = (1/3, 1/5, 1/7), ×8, 1009 cm⁻¹, 0.99 km/s, 0.19 ps, 1.5%; branch 100 at q = (1/3, 2/5, 1/7), ×8, 1026 cm⁻¹, 0.98 km/s, 0.19 ps, 1.5%; branch 98 at q = (1/3, 1/5, 1/7), ×8, 1017 cm⁻¹, 1.4 km/s, 0.09 ps, 1.4%. The modes nearest Γ also stand for the longer waves that the mesh misses, so their shares, and those of the lowest frequencies, depend on the mesh. The four-phonon rates are sampled at random, so the lifetime and share of a mode that is scattered mostly that way can be far off.", "It would be 15% higher without four-phonon scattering, the same with one isotope of each element, and the same by relaxation times, which treat every collision as resisting the flow. Tunnelling between modes gives 100% of it, or 1.8 W/(m K), which is left out of the shares of the heat above. In grains of 100 nm, whose walls scatter every phonon, it is 1.77 W/(m K), or 100% as much. That includes 1.8 W/(m K) of tunnelling, which was calculated again with the walls' scattering added to the modes' widths. Of the heat in those grains, tunnelling aside, half is carried below 669 cm⁻¹ and nine tenths below 1119, and the lowest three branches carry 22%. With tunnelling, the conductivity within such a grain is 1.09 W/(m K) along a, 2.71 along b and 1.52 along c. Tunnelling isn't calculated again for the mean values without four-phonon scattering and with one isotope of each element, but is held at 1.8 W/(m K).", "By the fitted force constants, the lowest optical mode at Γ is 44 cm⁻¹, with 45% of its kinetic energy on O (20% on O5), 33% on Zn and 16% on P; and the lowest mode of the waves that double the cell, at q = (1/2, 0, 0), is 36 cm⁻¹, with 43% of its kinetic energy on O (11% on O5), 35% on Zn and 16% on P. Under 40 cm⁻¹ the fit can be off by tens of cm⁻¹, and can hide a weak instability. A mode can be low because its atoms are heavy, so these shares needn't show which atom is held most loosely.", "At 600 K its phonons are strongly damped. Heat then also shifts their frequencies, which is left out, and can change the value by a third or more. The widths and the four-phonon share may be too high, and the conductivity too low, since the crystal has stiff bonds, with phonons up to 3658 cm⁻¹, and where such bonds swing, as in a molecular ion, this method can overstate four-phonon scattering. Hydrogen's zero-point motion is large, and its effect on the force constants is left out. In our test, r²SCAN gave LiH 1.5 times its measured conductivity, and NaH 3 times a pressed pellet's.", "A separate calculation of its harmonic spectrum, by frozen waves, found no imaginary mode at its own wavevectors.", "The remaining notes are on the crystal's structure and ground state.", "Another structure of this formula, a measured one (COD 7028168) in space group Pca2_1, lies 5 meV per atom below the crystal."]}, "run_times": {"this_property": ["Drawing of randomly displaced supercells: 6 s on 4 vCPUs (AMD EPYC).", "r²SCAN single point, 74 runs: from 9 s (120 atoms, 2 k-points) to 40 s (200 atoms, 4 k-points) on 16 vCPUs (AMD EPYC), summing to 20 min.", "r²SCAN DFPT permittivity and Born charges with their ground state (40 atoms, 45 k-points, further k-points of its own for the field's response): 29 s on 16 vCPUs (AMD EPYC).", "phono3py and FourPhonon, phonon Boltzmann transport with three-phonon scattering and randomly sampled four-phonon processes, after a fit of force constants to given forces (40 atoms, 105 three-phonon q-points): 18 min on 16 vCPUs (AMD EPYC).", "Together these used 10 vCPU-hours."]}}